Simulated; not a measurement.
{"property": "adsorption energy", "adsorbate": "BF3", "adsorbate_name": "boron trifluoride", "adsorbate_formula": "BF3", "surface": "bare cubic TaN(100), distorted", "series": ["Adsorption of compounds of B on bare cubic TaN(100), distorted, changing the ligands", "Adsorption of the compounds MF3 on bare cubic TaN(100), distorted, changing the central atom M"], "definition": "The energy of the slab with one adsorbate, less those of the relaxed clean slab and the free adsorbate, so that a negative one means binding. It has no zero-point, thermal or spin–orbit term.", "method": "Plane-wave PAW DFT, with a dipole correction and Gaussian smearing of 0.2 eV, extrapolated to none. r²SCAN+rVV10 relaxed the slabs at a cutoff of 570 eV with a Γ-centred 3×3 mesh. rev-vdW-DF2 and vdW-DF2 each relaxed the lowest structure and its references again, with no search of its own (so a looser form may be lower in it) and with the slab scaled to its own lattice, at 510 eV (570 for vdW-DF2). The free adsorbate is in a box, at Γ with 0.01 eV of smearing. The DFT code's cutoffs are the middle of a smooth edge, and its single points have its search for lower electronic states. The slab's runs have no spin.", "slab": "The slab was cut from the bulk crystal, with 3 atomic layers. The lowest is held at the bulk's places. The best arrangements from annealing with the learned potential PET-MAD-S were at most 0.01 eV lower in DFT. Its cell has 48 Ta and 48 N, and one adsorbate on one side, which is 0.65 per nm².", "search": "The learned potential PET-MAD with D3 and another learned potential proposed poses from 208 starts and 48 further moves. DFT took a few steps in 8 trials, and went on to relax 3. The search was for the whole molecule, and didn't look for its reactions, whose products may lie much lower. Whichever whole structure was lowest was relaxed further, with a tolerance of 0.005 eV/Å. DFT also started from the structure that was found for BCl3 on the same slab, with F in place of Cl. Starts were put in contact, so a barrier may lie between the gas and a structure here.", "known_errors": "Against 5 measured energies of small molecules on RuO₂, IrO₂ and TiN, r²SCAN+rVV10 failed our check. It missed them by 0.47 eV on average (41% of their mean), mostly binding too strongly. The other methods' errors in the energies were 31% in rev-vdW-DF2, 17% in vdW-DF2 and 36% in RPBE. None of those adsorbates had B or F. Against the RPA on its own structures, on Cu, Ru, Mo and TiN, r²SCAN+rVV10 bound molecules more strongly by 0.42 eV on average (44%, in 38 cases), and atoms and radicals by 0.45 eV (12%, in 17). rev-vdW-DF2 did so by 21% and 13%. In 70 random cases, two searches that were at least as thorough as this one differed by over 0.05 eV in five (by up to 1.2 eV, or about 50%), and in a sixth only one of them found a minimum with the molecule whole. So a lower structure is missed in a few per cent or more. In 25 cases, 1.3 to 2 times the area moved the energy by 0.02 eV on average (1%), and 0.19 at most. On ten metallic faces two more held layers moved CO's and O's energies by 0.06 eV on average (2%), and by 0.13 at most. ", "notes": ["Real cubic TaN has vacancies. This perfect, thin slab distorts, which lifts one top N in four and lowers the energy by about 0.17 eV for each top Ta. That pattern is this cell's, not a measured one, and an adsorbate can change it.", "The energies here count from a higher, metastable form."], "doubts": ["Some of these results are doubtful; see the notes after them."], "adsorption_energy_eV": {"r²SCAN+rVV10": -2.4, "rev-vdW-DF2": -1.81, "vdW-DF2": -1.76}, "agreement": "The 3 functionals agree on the sign. They span 0.64 eV, or 27% of r²SCAN+rVV10's value.", "in_r²SCAN+rVV10": {"geometry": {"about": "A bond here is a distance within 0.4 Å of the sum of two covalent radii, or 0.3 Å with H.", "binding": "2 of its F are each bonded to 1 Ta of the surface; its B is bonded to 1 N of the surface. Within the slab 1 Ta–N bond opened.", "bonds_to_the_surface": {"adsorbate F (which had bonds to 1 B) to surface Ta (which had 5 N among its neighbours)": {"ang": [2.23, 2.23], "bond_index_ICOBI": [0.26, 0.26]}, "adsorbate B (which had bonds to 3 F) to surface N (which had bonds to 5 Ta)": {"ang": [1.51], "bond_index_ICOBI": [0.9]}}, "height_of_its_lowest_F_over_the_outermost_N_ang": 1.94, "its_most_changed_bonds_free_and_adsorbed_ang": {"B–F": [[1.311, 1.484], [1.311, 1.484], [1.311, 1.342]]}, "angles_free_and_adsorbed_deg": {"at its bonded B": [[120.0, 120.0, 120.0], [105.3, 110.3, 110.3]]}, "largest_move_in_the_slab_but_for_H_ang": {"N": 0.76}, "shortest_distance_to_its_periodic_images_ang": 10.05}, "parts_of_the_energy_eV": {"straining_the_slab": 0.29, "straining_the_adsorbate": 2.52, "joining_the_two_in_those_shapes": -5.21}, "rVV10's_term_within_the_whole_eV": -0.27, "bader_charges_e": {"net_on_the_adsorbate's_atoms": -0.06, "at_its_closest_bonds_before_and_after": {"adsorbate F (which had bonds to 1 B)": [-0.84, -0.83], "surface Ta (which had 5 N among its neighbours)": [1.81, 1.81], "adsorbate B (which had bonds to 3 F)": [2.51, 2.46], "surface N (which had bonds to 5 Ta)": [-1.77, -1.9]}}, "dipole_of_the_free_adsorbate_debye": 0.0, "work_function_clean_and_covered_eV": [3.35, 3.78], "d_band_centre_of_the_clean_site_from_the_fermi_level_eV": {"Ta": 0.54}, "vibrations": {"about": "Harmonic and unscaled. The slab is fixed but for atoms bonded to the adsorbate (unless 6.5 or more times as heavy as their partner), so some modes are partly the slab's. The zero-point change is with all of it fixed. The adsorbed list has only modes with over 12% of their kinetic energy on the adsorbate. Modes against the surface are rough, and those under 100 cm⁻¹ aren't listed.", "free_per_cm": [1465, 1461, 886, 684, 477, 476], "adsorbed_per_cm": [1254, 954, 806, 763, 575, 572, 520, 410, 384, 296, 273, 230, 145, 115, 112], "change_of_zero_point_energy_on_adsorption_eV": 0.02}, "other_relaxed_structures": [{"binding": "2 of its F are each bonded to 1 Ta of the surface; its B is bonded to 1 N of the surface.", "closest_bonds": ["adsorbate F (which had bonds to 1 B) to surface Ta (which had 5 N among its neighbours), 2.22 Å", "adsorbate F (which had bonds to 1 B) to surface Ta (which had 5 N among its neighbours), 2.22 Å"], "energy_from_the_same_zero_eV": -2.27}], "structure": {"about": "In Å, from the slab's nearest atom, with z along the outward normal.", "cell_ang": [[12.409, 0.0, 0.0], [0.0, 12.409, 0.0], [0.0, 0.0, 22.0]], "adsorbate": ["B 0.64 0.00 1.37", "F 1.54 -1.18 1.34", "F 1.54 1.18 1.34", "F -0.10 0.00 2.49"], "nearest_atoms_of_the_slab": ["N 0.00 0.00 0.00", "Ta 1.54 -1.46 -0.87", "Ta 1.54 1.46 -0.87", "N 3.26 0.00 -0.77", "N 0.06 -3.18 -0.72", "N 0.06 3.18 -0.72", "N 3.21 -3.04 -0.75", "N 3.21 3.04 -0.75", "Ta -1.35 -1.47 -0.91", "Ta -1.35 1.48 -0.91", "Ta 0.12 0.00 -2.96"]}}, "as_the_other_functionals_relaxed_it": {"rev-vdW-DF2": {"lattice_longer_by_percent": 0.4, "binding": "Its B is bonded to 1 N of the surface; 2 of its F are each bonded to 1 Ta of the surface. Within the slab 1 Ta–N bond opened.", "bond_from_its_B_to_N_ang": 1.51}, "vdW-DF2": {"lattice_longer_by_percent": 2.9, "binding": "Its B is bonded to 1 N of the surface; 2 of its F are each bonded to 1 Ta of the surface.", "bond_from_its_B_to_N_ang": 1.51, "clean_slab's_largest_move_from_r²SCAN+rVV10's_scaled_one_ang": 0.6, "note": "Relaxed again without the adsorbate, its slab ended 0.06 eV below its first form in this functional, and its energies count from that lower one."}}, "orbital_levels_from_the_vacuum_eV": {"about": "An empty level within 1.2 eV of the vacuum is left out.", "r²SCAN+rVV10": {"free_adsorbate": {"highest_filled": -10.54}}}, "notes_on_the_results": {"doubts": ["An atom of the slab more than 5 Å from the adsorbate moved by 0.6 Å, so the value may depend on the size of the cell."]}, "runs_below": "They are those on the slab with its adsorbate, and any that ran out of memory. The references' had like inputs, and are left out with their warnings. The first steps were stopped after six on purpose, which the DFT code can call a failure.", "run_times": ["run in the DFT code that needed more memory, 15 runs: 147 to 797 s each on 8 vCPUs (AMD EPYC, AMD EPYC 9755).", "relaxations with a learned potential, and not DFT (100 atoms): 31 s on one shared H100.", "search for poses with the learned potential PET-MAD-S 1.6.0 and D3 (100 atoms): 1,150 s on 16 vCPUs (AMD EPYC).", "r²SCAN+rVV10 first steps from several poses in the DFT code, 2 runs (100 atoms): 1,782 to 1,833 s each on 16 vCPUs (AMD EPYC).", "r²SCAN+rVV10 relaxation, 4 runs (100 atoms): 396 to 951 s each on 16 vCPUs (AMD EPYC, AMD EPYC 9755).", "r²SCAN+rVV10 forces at displaced structures, for vibrations, in the DFT code (100 atoms): 8,459 s on 16 vCPUs (AMD EPYC 9755).", "r²SCAN+rVV10 single point, 2 runs (100 atoms): 909 to 1,422 s each on 16 vCPUs (AMD EPYC 9755).", "rev-vdW-DF2 relaxation (100 atoms): 666 s on 16 vCPUs (AMD EPYC 9755).", "rev-vdW-DF2 single point (100 atoms): 214 s on 16 vCPUs (AMD EPYC 9755).", "vdW-DF2 relaxation (100 atoms): 1,031 s on 16 vCPUs (AMD EPYC 9755).", "vdW-DF2 single point (100 atoms): 334 s on 16 vCPUs (AMD EPYC 9755)."]}